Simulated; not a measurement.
{"formula": "YCuOS", "space_group": "P4/nmm", "property": "infrared spectrum", "method": {"name": "r²SCAN, from the harmonic vibrations at Γ and the Born charges", "program": "dft", "known_error": "In our tests of r²SCAN on 200 measured infrared and Raman lines of 41 crystals, half of the frequencies were within 1.6% and nine in ten within 7%, soft ones worst, but no intensity was compared with a measurement."}, "notes": ["By symmetry, the optical modes are 2A1g + 2B1g + 4Eg, seen in Raman spectra alone; and 3A2u + 3Eu, seen in infrared spectra alone.", "Only a few kinds of bond are examined in naming a mode's motion, so it may also stretch others.", "The lines are at their harmonic, transverse frequencies. Stability away from Γ wasn't calculated. Intensities are areas, averaged over directions and for a mole of the formula as it's written. A relative one has the largest as 100, and is null where symmetry forbids the line. Brackets give the direction of the field that is absorbed. Only the main shares of the kinetic energy are given.", "The remaining notes are on the crystal's structure and ground state.", "r²SCAN puts Cu's and Ag's filled d levels too high, so such a compound's gap is typically 0.6 to 1.1 eV too narrow, and can close."], "values": {"infrared_active_lines": 6, "strongest_line_cm-1": 388, "its_intensity_km_per_mol": 1267, "total_intensity_km_per_mol": 2656, "highest_polar_longitudinal_frequency_cm-1": 601, "lines": [{"frequency_cm-1": 53, "symmetry": "Eu (⊥ c)", "relative_intensity": 1, "raman_active": false, "kinetic_energy": "Cu 56%, Y 37%"}, {"frequency_cm-1": 81, "symmetry": "B1g", "relative_intensity": null, "raman_active": true, "kinetic_energy": "Cu 100%"}, {"frequency_cm-1": 95, "symmetry": "Eg", "relative_intensity": null, "raman_active": true, "kinetic_energy": "Cu 83%, S 16%"}, {"frequency_cm-1": 106, "symmetry": "A2u (∥ c)", "relative_intensity": 0, "raman_active": false, "kinetic_energy": "Cu 58%, Y 37%"}, {"frequency_cm-1": 132, "symmetry": "Eu (⊥ c)", "relative_intensity": 40, "raman_active": false, "kinetic_energy": "S 82%"}, {"frequency_cm-1": 156, "symmetry": "Eg", "relative_intensity": null, "raman_active": true, "kinetic_energy": "Y 98%"}, {"frequency_cm-1": 197, "symmetry": "A2u (∥ c)", "relative_intensity": 19, "raman_active": false, "kinetic_energy": "S 79%"}, {"frequency_cm-1": 220, "symmetry": "Eg", "relative_intensity": null, "raman_active": true, "kinetic_energy": "S 83%, Cu 16%"}, {"frequency_cm-1": 248, "symmetry": "A1g", "relative_intensity": null, "raman_active": true, "kinetic_energy": "Y 85%"}, {"frequency_cm-1": 299, "symmetry": "A1g", "relative_intensity": null, "raman_active": true, "kinetic_energy": "S 85%"}, {"frequency_cm-1": 366, "symmetry": "B1g", "relative_intensity": null, "raman_active": true, "kinetic_energy": "O 100%", "motion": "stretches Y–O"}, {"frequency_cm-1": 388, "symmetry": "Eu (⊥ c)", "relative_intensity": 100, "raman_active": false, "kinetic_energy": "O 87%", "motion": "stretches Y–O"}, {"frequency_cm-1": 510, "symmetry": "A2u (∥ c)", "relative_intensity": 49, "raman_active": false, "kinetic_energy": "O 86%", "motion": "stretches Y–O"}, {"frequency_cm-1": 552, "symmetry": "Eg", "relative_intensity": null, "raman_active": true, "kinetic_energy": "O 99%", "motion": "stretches Y–O"}]}, "structure": {"origin_choice": 2, "cell": {"a": 3.809, "c": 8.348}, "sites": [["Y", "2c", 0.25, 0.25, 0.3636], ["Cu", "2a", 0.75, 0.25, 0], ["O", "2b", 0.75, 0.25, 0.5], ["S", "2c", 0.25, 0.25, 0.8262]], "relaxed_in": "r²SCAN", "starting_structure": "a calculated one from the Open Quantum Materials Database"}, "ground_state": {"method": "r²SCAN", "program": "dft", "energy_above_hull_meV_per_atom": 36, "magnetic_order": "none"}, "notes_on_the_results": {"notes": ["The Born charges, as means over directions and each element's atoms, are 4.33 for Y, 0.74 for Cu, −2.95 for O and −2.13 for S. A line's dipole needn't follow from the mean Born charges, since their principal values run from −2.37 to −1.65 for S."]}, "run_times": {"this_property": ["r²SCAN DFPT Γ-point phonons, permittivity and Born charges with their ground state (8 atoms, 128 k-points, further k-points of its own for the field's response): 25 s on 16 vCPUs (Intel Xeon)."]}}